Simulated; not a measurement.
{"formula": "Sr2In2O5", "space_group": "C2/m", "property": "spin–orbit splittings at the band edges", "method": {"name": "r²SCAN with spin–orbit coupling", "program": "dft", "known_error": "In our tests on 11 semiconductors with no atom heavier than tellurium, r²SCAN's split-off energies were typically 5% under the measured ones (in Carrier and Wei, arXiv:cond-mat/0403409), while its gaps are usually too narrow, and its spin splittings have had only one test against measurement (Sakano et al., arXiv:1205.3005)."}, "notes": ["The bands, and so the gap, were made self-consistent with spin–orbit coupling, with no atom moved.", "The crystal has an inversion, which with time reversal keeps every level twofold, so no band's spins are split.", "Coordinates of k are in the reciprocal axes of the conventional cell.", "The remaining notes are on the crystal's structure and ground state.", "The gap of an oxide of Zn, Cd, In or tetravalent Sn in r²SCAN is often half the real one."], "caution": "The crystal's structure or ground state is in some doubt; see the notes after the results.", "values": {"r²SCAN_gap_without_the_coupling_eV": 2.22, "r²SCAN_gap_with_the_coupling_eV": 2.22, "valence_top_at": "zone-boundary point k = (0.5, 0.5, −0.5)", "conduction_bottom_at": "Γ", "valence_spin_splitting_meV": 0, "valence_spin_splitting_coefficient_α_eV_Å": 0, "conduction_spin_splitting_meV": 0, "conduction_spin_splitting_coefficient_α_eV_Å": 0}, "structure": {"cell": {"a": 11.621, "b": 4.124, "c": 6.694, "beta": 123.84}, "sites": [["Sr", "4i", 0.3756, 0, 0.7252], ["In", "4i", 0.1117, 0, 0.8079], ["O", "2a", 0, 0, 0], ["O", "4i", 0.122, 0, 0.4998], ["O", "4i", 0.3497, 0, 0.0836]], "relaxed_in": "r²SCAN", "starting_structure": "a calculated one from the Alexandria database"}, "ground_state": {"method": "r²SCAN", "program": "dft", "energy_above_hull_meV_per_atom": 87, "magnetic_order": "none"}, "notes_on_the_results": {"notes": ["Without the coupling, neither edge is a threefold level that lies clear of the other bands, so no split-off energy is given.", "The remaining notes are on the crystal's structure and ground state.", "Another structure of this formula, a measured one (COD 2002271) in space group Ima2, lies 41 meV per atom below the crystal."]}, "run_times": {"this_property": ["r²SCAN+SOC single point with band energies (9 atoms, 72 k-points, with a search for the band edges over many further k-points): 10 s on 16 vCPUs (AMD EPYC)."]}}